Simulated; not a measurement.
{"formula": "Y2CoTiO6", "space_group": "P2_1/c", "property": "lattice thermal conductivity", "of": {"temperature_K": 600}, "method": {"name": "the phonons' Boltzmann equation with three-phonon, four-phonon and isotope scattering but none by spins, and wave-like tunnelling between branches, on forces from r²SCAN+U", "program": "The DFT code, phono3py 4.13 and FourPhonon 1.3, with our own scripts for the force constants", "known_error": "In our test of r²SCAN near 300 K on 7 crystals with such strongly damped phonons, it was typically a factor of 1.4 from the measured value, and mostly too low. None of those was a metal or a magnet, or held hydrogen."}, "notes": ["The crystal is taken as perfectly ordered, and any mixing of its elements on one kind of site, as in a solid solution, would usually lower the conductivity, and greatly if their masses differ widely.", "The conductivity is a mean over directions, for the perfect lattice as it is at 0 K, whether or not that survives to this temperature.", "The force constants were fitted to the forces in 36 randomly displaced supercells, with Born charges found by perturbation theory with PBEsol+U, on the crystal as relaxed in that, with a U of 3.32 eV on Co.", "The forces are those of the antiferromagnetic state that was calculated, at 0 K. Heat that the spins carry is left out, and so is their scattering of phonons. That scattering would lower the lattice's part, above all where the spins are disordered. In our test at 300 K, MnF₂, MnO and MnTe, and NiO and Fe₂O₃ with a U, came out at 0.7 to 1.4 times their measured conductivities, but Cr₂O₃ at 3.4 times.", "The strongest bonds set the cubic forces' share, which says little of a loosely held atom.", "The carriers' medians are weighted by the heat that each mode carries, and that of the free path needn't be the product of the other two. These medians follow whichever modes still carry the heat, so more scattering can raise them.", "Branches are counted from the lowest at each wavevector.", "The phonons' mesh has 315 wavevectors, and a listed mode's share of the heat is that of all its equivalent wavevectors together. The modes nearest Γ also stand for the longer waves that the mesh misses, so their shares, and those of the lowest frequencies, depend on the mesh.", "Tunnelling between branches is in the conductivity, and is left out of the shares of the heat and of the medians.", "An element's sites are numbered in the order in which the structure lists them.", "The heat capacity and the diffusivity too are the vibrations' alone.", "Wavevectors q are in the reciprocal axes of the conventional cell.", "The remaining notes are on the crystal's structure and ground state.", "In our tests on oxides, the gap in r²SCAN with a U missed measured ones by 0.5 eV on average, and was about as often too wide as too narrow.", "r²SCAN+U can choose the wrong magnetic order, or give one to a crystal that really has none."], "caution": "Some of these results are doubtful; see the notes after them.", "values": {"conductivity_W_per_m_K": 2.6, "conductivity_by_axis_W_per_m_K": {"a": 2.7, "b": 2.7, "c": 2.5}, "isotopically_pure_conductivity_W_per_m_K": 2.6, "conductivity_in_100_nm_grains_W_per_m_K": 2.3, "conductivity_by_axis_within_one_100_nm_grain_W_per_m_K": {"a": 2.3, "b": 2.3, "c": 2.1}, "frequency_below_which_heat_is_carried_in_100_nm_grains_cm-1": {"50%": 76, "90%": 270}, "percent_of_heat_by_the_lowest_three_branches_in_100_nm_grains": 67, "lattice_thermal_diffusivity_mm2_per_s": 0.78, "isochoric_heat_capacity_MJ_per_m3_K": 3.4, "heat_carriers": {"median_free_path_nm": 17, "median_speed_km_per_s": 3.5, "median_lifetime_ps": 3.6, "percent_of_heat_capacity_that_carries_half_the_heat": 0.36}, "frequency_below_which_heat_is_carried_cm-1": {"50%": 63, "90%": 226}, "percent_of_heat_by_frequency_cm-1": {"0 to 50": 25, "50 to 100": 48, "100 to 150": 8, "150 to 200": 6, "200 to 250": 4, "250 to 300": 3, "300 to 350": 1, "350 to 400": 1, "over 400": 4}, "percent_of_heat_by_branch": {"1": 22, "2": 24, "3": 28, "4": 3, "5": 1, "6": 1, "7 to 60": 21}, "modes_that_carry_the_most_heat": [{"branch": 3, "at": "q = (0, 1/7, 0)", "equivalent_wavevectors": 2, "frequency_cm-1": 63, "speed_km_per_s": 7.1, "lifetime_ps": 8.3, "percent_of_heat": 5.1}, {"branch": 3, "at": "q = (1/9, 0, 0)", "equivalent_wavevectors": 2, "frequency_cm-1": 59, "speed_km_per_s": 6.7, "lifetime_ps": 9.6, "percent_of_heat": 4.8}, {"branch": 3, "at": "q = (1/9, 0, −1/5)", "equivalent_wavevectors": 2, "frequency_cm-1": 56, "speed_km_per_s": 6.8, "lifetime_ps": 9.6, "percent_of_heat": 4.7}, {"branch": 2, "at": "q = (0, 1/7, 0)", "equivalent_wavevectors": 2, "frequency_cm-1": 37, "speed_km_per_s": 4.3, "lifetime_ps": 14, "percent_of_heat": 3.1}, {"branch": 3, "at": "q = (1/9, 1/7, −1/5)", "equivalent_wavevectors": 4, "frequency_cm-1": 83, "speed_km_per_s": 6.6, "lifetime_ps": 3.1, "percent_of_heat": 2.6}, {"branch": 3, "at": "q = (0, 1/7, 1/5)", "equivalent_wavevectors": 4, "frequency_cm-1": 88, "speed_km_per_s": 6.2, "lifetime_ps": 3.3, "percent_of_heat": 2.5}, {"branch": 2, "at": "q = (0, 0, 1/5)", "equivalent_wavevectors": 2, "frequency_cm-1": 39, "speed_km_per_s": 4.3, "lifetime_ps": 12, "percent_of_heat": 2.4}, {"branch": 3, "at": "q = (1/9, 1/7, 0)", "equivalent_wavevectors": 4, "frequency_cm-1": 85, "speed_km_per_s": 6.3, "lifetime_ps": 2.9, "percent_of_heat": 2.2}], "heat_capacity_weighted_anharmonic_linewidth_percent_of_frequency": 5.7, "cubic_forces_at_classical_thermal_displacements_percent_of_harmonic": 20, "four_phonon_percent_of_heat_carrying_phonons_scattering": 13, "tunnelling_percent_of_conductivity": 29}, "structure": {"cell": {"a": 5.292, "b": 5.631, "c": 9.242, "beta": 124.21}, "sites": [["Y", "4e", 0.227, 0.0706, 0.7476], ["Co", "2a", 0, 0, 0], ["Ti", "2d", 0.5, 0, 0.5], ["O", "4e", 0.1445, 0.1858, 0.4445], ["O", "4e", 0.2549, 0.7065, 0.4353], ["O", "4e", 0.3766, 0.046, 0.2582]], "relaxed_in": "r²SCAN+U (U = 2.3 eV on Co and 1.4 eV on Ti)", "starting_structure": "a calculated one from the Alexandria database"}, "ground_state": {"method": "r²SCAN+U", "program": "dft", "energy_above_hull_meV_per_atom": 0, "magnetic_order": "antiferromagnetic"}, "notes_on_the_results": {"notes": ["Those differ slightly, which adds to the error of any difference between the runs, and can by itself fail a check.", "The conductivity would be 11% higher without four-phonon scattering, and unchanged in the relaxation-time approximation.", "Our own correction for the longest sound waves, which phono3py's mesh samples poorly, gives 14% of the conductivity.", "The grains' walls are taken to scatter every phonon. The conductivity in grains includes 0.78 W/(m K) of tunnelling, which was calculated again with the walls' scattering added to the modes' widths. The values by axis within one grain include tunnelling.", "Tunnelling isn't calculated again for the mean values without four-phonon scattering and with one isotope of each element, but is held at 0.77 W/(m K).", "By the fitted force constants, the lowest optical mode at Γ is 94 cm⁻¹, with 64% of its kinetic energy on Y, 20% on O (11% on O1) and 12% on Ti; and the lowest mode of the waves that double the cell, at q = (0, 0, 1/2), is 76 cm⁻¹, moving the atoms mostly along a, with 51% of its kinetic energy on Y, 23% on O, 13% on Co and 13% on Ti. A mode can be low because its atoms are heavy, so these shares needn't show which atom is held most loosely.", "At 600 K its phonons are strongly damped. Heat then also shifts their frequencies, which is left out, and can change the value by a third or more.", "A separate calculation of its harmonic spectrum, by frozen waves, found no imaginary mode at its own wavevectors."]}, "run_times": {"this_property": ["Drawing of randomly displaced supercells: 3 s on 4 vCPUs (AMD EPYC).", "r²SCAN+U single point, 38 runs (spin-polarised): from 62 s (120 atoms, 3 k-points) to 30 min (200 atoms, 6 k-points) on 16 vCPUs (AMD EPYC), summing to 4.2 h.", "r²SCAN+U single point, with its SCF unconverged, 2 runs (6 k-points, spin-polarised): 70 min (160 atoms) and 2.7 h (200 atoms) on 16 vCPUs (AMD EPYC).", "r²SCAN+U single point, 2 runs (6 k-points, spin-polarised): 1.7 h (160 atoms) and 2.7 h (200 atoms) on 32 vCPUs (Intel Xeon).", "PBEsol+U single point, 3 runs (40 atoms, spin-polarised): from 14 s (24 k-points) to 46 s (96 k-points) on 16 vCPUs (AMD EPYC), summing to 85 s.", "PBEsol+U search for the lowest filling of the orbitals (40 atoms, 9 k-points, spin-polarised, light settings): 6.5 min on 4 vCPUs (AMD EPYC).", "PBEsol+U relaxation (40 atoms, 24 k-points, spin-polarised, 5 steps): 25 s on 16 vCPUs (AMD EPYC).", "PBEsol+U single point with band energies, 3 runs (40 atoms, 96 k-points, spin-polarised): from 38 s (bands at 10 k-points) to 85 s (bands at 73 k-points) on 16 vCPUs (AMD EPYC), summing to 2.8 min.", "PBEsol+U DFPT permittivity and Born charges with their ground state (40 atoms, 36 k-points, further k-points of its own for the field's response, spin-polarised): 7.3 min on 16 vCPUs (AMD EPYC).", "phono3py and FourPhonon, phonon Boltzmann transport with three-phonon scattering and randomly sampled four-phonon processes, after a fit of force constants to given forces (20 atoms, 315 three-phonon q-points): 5.9 min on 16 vCPUs (AMD EPYC).", "Together these used 277 vCPU-hours."]}}